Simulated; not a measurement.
{"formula": "MgVN2", "space_group": "P2/c", "property": "refractive index and optical absorption", "method": {"name": "r²SCAN by independent particles, moved to HSE06's gap, without excitons, local fields, phonons or spin–orbit coupling", "program": "dft", "known_error": "We have no test on magnets, and in our tests on 54 other crystals with direct gaps over 1.2 eV, it missed the refractive index measured below the gap by 3% on average."}, "notes": ["HSE06 can open a false gap in a magnetic chalcogenide, pnictide or intermetallic compound of V, Cr, Fe, Co or Ni that is really a metal, or make a real gap far too wide: in one of our tests three times the measured one.", "The onsets share the error of HSE06's gap. In our tests on 44 magnetic insulators of 3d metals, HSE06 missed the measured gap, mostly an edge of absorption, by 0.7 eV on average, and was usually too wide.", "The remaining notes are on the crystal's structure and ground state.", "r²SCAN can choose the wrong magnetic order, or give one to a crystal that really has none."], "caution": "Some of these results are doubtful; see the notes after them.", "values": {"refractive_index_at_long_wavelengths": 3.33, "electronic_permittivity": 11.4, "refractive_index_at_589_nm": 4.82, "refractive_index_at_589_nm_by_polarisation": {"nearly perpendicular to the bc plane": 3.17, "along b": 4.03, "at 7° from c": 7.26}, "birefringence_at_long_wavelengths": 1.233, "birefringence_at_589_nm": 4.084, "abbe_number": null, "onset_of_direct_absorption_at_1_per_μm_eV": 1.66, "onset_above_band_gap_eV": 0.17, "onset_of_direct_absorption_at_10_per_μm_eV": 1.95, "direct_absorption_at_589_nm_per_μm": 30, "efficiency_of_an_ideal_solar_cell_0.5_μm_thick_by_direct_absorption_percent": 25.3}, "structure": {"cell": {"a": 5.277, "b": 2.952, "c": 5.102, "beta": 109.02}, "sites": [["Mg", "2e", 0, 0.2342, 0.25], ["V", "2f", 0.5, 0.6773, 0.25], ["N", "4g", 0.2683, 0.2615, 0.0075]], "relaxed_in": "r²SCAN", "starting_structure": "a calculated one from the Alexandria database"}, "ground_state": {"method": "r²SCAN", "program": "dft", "energy_above_hull_meV_per_atom": 28, "magnetic_order": "antiferromagnetic"}, "notes_on_the_results": {"notes": ["Every transition is moved up by 1.17 eV, which makes the least direct gap 1.64 eV, as in HSE06. The band gap in HSE06 is 1.49 eV, and without phonons nothing is absorbed between the two.", "The transition across r²SCAN's least direct gap is weak: its Kane energy 2|p|²/m is 0.04 eV, as a mean over polarisations. The first transition at that point whose mean Kane energy is 1 eV or more lies 3.01 eV higher.", "Some polarisation reaches 1 per μm at 1.64 eV, and at 1.86 eV all of them do, a spread of 0.23 eV. The first polarisation lies at 9° from c and the last nearly perpendicular to the bc plane, 84° apart.", "Up to 9 eV, the mean ε₂, smoothed by 0.1 eV, has peaks of 19 at 2.2 eV, 8.5 at 4.4 eV and 9.9 at 7.6 eV.", "Light of 589 nm lies above the direct gap, so the index there is the real part of a complex one, which we haven't tested and which can change fast with the wavelength. The mean index doesn't rise from 656 nm to 486, where it is 4.62 and 3.14, so it has no Abbe number.", "The mean indices, the absorption, its onsets and the efficiency are from n and k averaged over the three principal polarisations, whose permittivities are the eigenvalues of the complex tensor. The electronic permittivity is the mean of those eigenvalues in the static limit, and so needn't be the mean index squared. At 589 nm the three polarisations have indices of 3.18, 4.03 and 7.25, and coefficients 4πk/λ of 7.1, 12 and 72 per μm. The onsets that are given for single polarisations are for linear ones, which needn't be these. Where the polarisations differ much, a real film or powder can be far from their mean, depending on its grains' size and orientation.", "Sunlight (AM1.5G) offers 29.4 mA/cm² above the band gap of 1.49 eV, of which a film 500 nm thick on a mirror, with no reflection at its front, absorbs 23.2 by direct transitions. With only the radiative loss of a perfect absorber with that gap, a film's efficiency would be 25.3%. That is as uncertain as the absorption near the edge.", "The shift exceeds the gap that it corrects, so the strength of the absorption near the edge is uncertain. Where that absorption is strong, the index is uncertain too, even at long wavelengths. In a magnet one shift for all transitions is crude, and those within an ion's own shell, which colour many such crystals, are missing.", "The remaining notes are on the crystal's structure and ground state.", "The crystal's relaxation began in space group R-3m with 4 atoms in the primitive cell, and didn't keep that symmetry.", "The pattern of the opposed spins is in doubt, since the order that was lowest in rougher runs seems to lack a change of structure by which the ground state gained.", "Against the structure on which the magnetic orders were first compared, the lowest one's relaxation shifts atoms by up to 0.21 Å.", "Calculated moments can open a gap as narrow as this crystal's in one that is really a metal, as r²SCAN's do in TaSe₂, though a real gap may also be wider."]}, "run_times": {"this_property": ["HSE06 single point with band energies, 2 runs (16 atoms, 48 k-points, bands at 7 k-points, spin-polarised): 23 to 45 s each on 16 vCPUs (AMD EPYC).", "PBEsol+U single point, 6 runs (16 atoms, 20 k-points, spin-polarised): 5 to 12 s each on 4 vCPUs (AMD EPYC), summing to 52 s.", "PBEsol+U search for the lowest filling of the orbitals (16 atoms, 20 k-points, spin-polarised, light settings): 2.5 min on 4 vCPUs (AMD EPYC).", "r²SCAN single point with independent-particle optics (16 atoms, 280 k-points, 140-point k-mesh for the optics, 124 bands, k·p interpolation between the k-points, spin-polarised): 60 s on 16 vCPUs (AMD EPYC).", "r²SCAN single point with independent-particle optics (16 atoms, 280 k-points, 1 k-point for the optics, 39 empty bands, spin-polarised): 41 s on 16 vCPUs (AMD EPYC).", "Together these used 58 vCPU-minutes."]}}